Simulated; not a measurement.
{"formula": "Y4GaI5", "space_group": "C2/m", "property": "orbital make-up of the electronic states", "method": {"name": "r²SCAN+rVV10, with Löwdin's projections of the states", "program": "our DFT code", "known_error": "In our tests on 61 crystals, our DFT code and VASP agreed within 0.05 eV on a centre and 1 point on a share nine times in ten, but another choice of orbitals often changes a share by 10 to 60% of itself, and typically moves a centre by 0.1 eV, or by 0.3 for an early metal's d and 0.7 for a metal's p."}, "notes": ["Our DFT code projects the states on free atoms' orbitals, made orthogonal by Löwdin's method, and our own script averages over energy, so counts and shares are approximate.", "A shell's centre is the mean energy of the middle 80% of its filled states, over all its element's atoms, and its marks are the means around their 10% and 90% points. Its count includes its share of the bonds, so a formally empty shell has one too.", "Energies are from the Fermi level, and states are counted down to −17 eV. A shell may have gaps between its marks, so its centre is a mean and needn't be a level. Weight in a distant band can pull a mark far out, and the centre too.", "Densities of states are of both spins, and are converged to about 5%, except beside narrow peaks and in dips. Those at the Fermi level are averaged over about 0.1 eV, so beside a steep edge they take in its tail.", "The rest of the states lies in shells that aren't named, such as most elements' outer s, or in no orbital, as between the atoms. Most metals' empty p shells aren't projected on, so their neighbours' counts and shares take in part of that weight.", "The d shell of Y is wide enough to take in part of the neighbours' states, so its weight in the filled states and at the Fermi level can be too high.", "These states are calculated without spin–orbit coupling, which would split I 5p."], "structure": {"cell": {"a": 18.887, "b": 4.201, "c": 8.666, "beta": 102.89}, "sites": [["Y", "4i", 0.1488, 0, 0.0763], ["Y", "4i", 0.4992, 0, 0.7839], ["Ga", "2a", 0, 0, 0], ["I", "2c", 0, 0, 0.5], ["I", "4i", 0.3273, 0, 0.1757], ["I", "4i", 0.3305, 0, 0.6561]], "relaxed_in": "r²SCAN+rVV10", "starting_structure": "a calculated one from the Alexandria database"}, "values": {"filled_shells": {"Y 4d": {"electrons_per_atom": 2.1, "centre_eV": -2.86, "lower_mark_eV": null, "upper_mark_eV": -0.2}, "Ga 4s": {"electrons_per_atom": 1.2, "centre_eV": -6.28, "lower_mark_eV": -7.0, "upper_mark_eV": -5.1}, "Ga 4p": {"electrons_per_atom": 2.7, "centre_eV": -1.49, "lower_mark_eV": -3.3, "upper_mark_eV": -1.0}, "I 5p": {"electrons_per_atom": 5.3, "centre_eV": -4.92, "lower_mark_eV": -6.0, "upper_mark_eV": -3.9}}, "states_at_the_fermi_level_per_eV_per_atom": 0.45, "mean_states_per_eV_per_atom_in_ranges_from_the_fermi_level": {"−1.5 to 0 eV": 0.39, "−0.3 to 0 eV": 0.41, "0 to 0.3 eV": 0.48, "0 to 1.5 eV": 0.44}, "shares_at_the_fermi_level_percent": {"Y 4d": 88, "I 5p": 5, "Ga 4p": 2, "the rest": 5}, "states_at_the_fermi_level_per_eV_per_atom_of_its_element": {"Y 4d": 0.99, "Ga 4s": 0.002, "Ga 4p": 0.1, "I 5p": 0.05}}, "ground_state": {"method": "r²SCAN+rVV10", "program": "our DFT code", "energy_above_hull_meV_per_atom": 4, "magnetic_order": "none"}, "notes_on_the_results": {"notes": ["Part of Y 4d lies far down, among the s bands, which pull its lower mark down to −8.5 eV, so that isn't given as a value.", "Within 1.5 eV of the Fermi level the density of states, per eV and atom and averaged over about 0.1 eV, is highest (1.13) at the upper end of that range. Within 1.5 eV of the Fermi level it is lowest (0.12) at −0.90 eV."]}, "run_times": {"this_property": ["Our DFT code, r²SCAN+rVV10 single point with density of states (10 atoms, 405 k-points, 2,048-point k-mesh for the density of states): 2.8 min on 16 vCPUs (Intel Xeon)."]}}